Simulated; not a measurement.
{"formula": "SbSCl9", "space_group": "R-3m", "property": "orbital make-up of the electronic states", "method": {"name": "r²SCAN+rVV10, with Löwdin's projections of the states", "program": "our DFT code", "known_error": "In our tests on 61 crystals, our DFT code and VASP agreed within 0.05 eV on a centre and 1 point on a share nine times in ten, but another choice of orbitals often changes a share by 10 to 60% of itself, and typically moves a centre by 0.1 eV, or by 0.3 for an early metal's d and 0.7 for a metal's p."}, "notes": ["Our DFT code projects the states on free atoms' orbitals, made orthogonal by Löwdin's method, and our own script averages over energy, so counts and shares are approximate.", "A shell's centre is the mean energy of the middle 80% of its filled states, over all its element's atoms, and its marks are the means around their 10% and 90% points. Its count includes its share of the bonds, so a formally empty shell has one too.", "Energies are from the valence-band top, and states are counted down to −17 eV. A shell may have gaps between its marks, so its centre is a mean and needn't be a level. Weight in a distant band can pull a mark far out, and the centre too.", "The shares of the highest filled and the lowest empty state are means over any states that are degenerate with them. Those within 0.3 eV can differ, since a flatter band nearby can outweigh that state.", "The rest of the states lies in shells that aren't named, such as most elements' outer s, or in no orbital, as between the atoms.", "These states are calculated without spin–orbit coupling, which would split Sb 5p.", "The remaining notes are on the crystal's structure and ground state.", "In a crystal of molecules, the gap in r²SCAN+rVV10 was typically 35 to 45% narrower than by G₀W₀ in our tests."], "values": {"filled_shells": {"Sb 5s": {"electrons_per_atom": 1.3, "centre_eV": -10.3, "lower_mark_eV": -15.8, "upper_mark_eV": -7.7}, "Sb 5p": {"electrons_per_atom": 2.2, "centre_eV": null, "lower_mark_eV": null, "upper_mark_eV": -3.6}, "S 3p": {"electrons_per_atom": 3.2, "centre_eV": null, "lower_mark_eV": null, "upper_mark_eV": -4.0}, "Cl 3p": {"electrons_per_atom": 5.3, "centre_eV": -2.09, "lower_mark_eV": -5.3, "upper_mark_eV": -0.5}}, "shares_within_0.3_eV_of_the_valence_band_top_percent": {"Cl 3p": 100}, "shares_within_0.3_eV_of_the_conduction_band_bottom_percent": {"Cl 3p": 62, "Sb 5s": 27, "S 3p": 5, "the rest": 6}, "shares_of_the_highest_filled_state_percent": {"Cl 3p": 100}, "shares_of_the_lowest_empty_state_percent": {"Cl 3p": 61, "Sb 5s": 25, "S 3p": 7, "the rest": 7}}, "structure": {"cell": {"a": 10.504, "c": 18.16}, "sites": [["Sb", "3a", 0, 0, 0], ["Sb", "3b", 0, 0, 0.5], ["S", "6c", 0, 0, 0.2075], ["Cl", "18h", 0.0994, 0.9006, 0.746], ["Cl", "18h", 0.108, 0.892, 0.0754], ["Cl", "18h", 0.1074, 0.8926, 0.4242]], "relaxed_in": "r²SCAN+rVV10", "starting_structure": "a calculated one from the Materials Project"}, "ground_state": {"method": "r²SCAN+rVV10", "program": "our DFT code", "energy_above_hull_meV_per_atom": 0, "magnetic_order": "none"}, "notes_on_the_results": {"notes": ["Part of Sb 5p lies far down, among the s bands, which pull its lower mark down to −14.6 eV, and can pull its centre too, which comes out at −7.29 eV, so neither is given as a value.", "Part of S 3p lies far down, among the s bands, which pull its lower mark down to −16.5 eV, and can pull its centre too, which comes out at −7.61 eV, so neither is given as a value."]}, "run_times": {"this_property": ["Our DFT code, r²SCAN+rVV10 single point with density of states (22 atoms, 3×3×3 k-mesh, 7×7×7 k-mesh for the density of states): 30 s on 16 vCPUs (AMD EPYC)."]}}